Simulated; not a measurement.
{"formula": "ZrTa2N", "space_group": "P4/nmm", "property": "Bader charges", "method": {"name": "r²SCAN, with Bader's analysis of the density", "program": "our DFT code", "known_error": "In our tests on over 100 crystals, our DFT code's and VASP's mean charges of an element differed by 0.01 e in the median, and by about 0.3 e at most, in perchlorates, where our DFT code's match a calculation with all the electrons."}, "notes": ["Sites are numbered by element in the order of the structure's list, and are given only where an element's atoms differ by 0.05 e or more.", "A Bader charge is not an oxidation state: in a salt it's usually smaller, and in an alloy it also counts how the atoms share the space.", "Our own script averages the atoms' charges, and gives any maximum of the density on a bond between two like atoms of a non-metal or metalloid to those atoms.", "Electrons between the atoms, as in an electride, count as an atom's unless the density has a maximum there.", "The values leave out spin–orbit coupling."], "values": {"mean_charges_e": {"Zr": 1.79, "Ta": 0.08, "N": -1.94}, "charges_of_unlike_sites_e": {"Ta1": 0.01, "Ta2": 0.14}, "mean_basin_volumes_Å3": {"Zr": 12.7, "Ta": 18.3, "N": 12.3}}, "structure": {"origin_choice": 2, "cell": {"a": 3.323, "c": 11.156}, "sites": [["Zr", "2c", 0.25, 0.25, 0.0991], ["Ta", "2c", 0.25, 0.25, 0.4263], ["Ta", "2c", 0.25, 0.25, 0.7122], ["N", "2c", 0.25, 0.25, 0.8998]], "relaxed_in": "r²SCAN", "starting_structure": "a calculated one from the Alexandria database"}, "ground_state": {"method": "r²SCAN", "program": "our DFT code", "energy_above_hull_meV_per_atom": 36, "magnetic_order": "none"}, "run_times": {"this_property": ["Our DFT code, r²SCAN single point with Bader charges (8 atoms, 726 k-points): 24 s on 4 vCPUs (AMD EPYC)."]}}